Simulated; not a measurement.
{"formula": "CsHg5Cl11", "space_group": "C2/m", "property": "surface energy and band edges", "of": {"face": "(0 1 0)", "termination": "2 Cl, with 2 Hg at 0.76 Å beneath it as cut"}, "method": {"name": "r²SCAN+rVV10 on a slab, with HSE06 for the band edges that are marked so", "program": "dft", "known_error": "In our tests on ten faces, ionisation energies were on average 0.4 eV off in HSE06 and 0.8 in r²SCAN, and up to 1.1 and 1.7 too low (MgO), and seven faces' affinities 0.3 and 0.4 eV off on average, and up to 0.9 and 1.2; the surface energy is untested."}, "notes": ["Layers, chains or molecules can stay where the learned potential left them, with forces under the limit, so the outer atoms' moves are unsure.", "The cut breaks only long contacts, 11.9 Hg–Cl (3.10 to 3.23 Å) per nm², for the two new faces together.", "The slab is bare and stoichiometric. A learned potential (PET-OMat) chose its cut and starting positions, from which r²SCAN+rVV10 relaxed it, with its middle held. A reconstruction may have been missed.", "The values leave out spin–orbit coupling.", "The remaining notes are on the crystal's structure and ground state.", "The gap of a halide in r²SCAN+rVV10 is typically 25 to 35% too narrow, by our tests."], "structure": {"cell": {"a": 11.666, "b": 13.979, "c": 6.624, "beta": 119.34}, "sites": [["Cs", "2a", 0, 0, 0], ["Hg", "2b", 0, 0.5, 0], ["Hg", "8j", 0.186, 0.1706, 0.6863], ["Cl", "2c", 0, 0, 0.5], ["Cl", "4i", 0.3476, 0, 0.6072], ["Cl", "8j", 0.0768, 0.2247, 0.3022], ["Cl", "8j", 0.204, 0.3757, 0.9256]], "relaxed_in": "r²SCAN+rVV10", "starting_structure": "a measured one from the Crystallography Open Database", "slab": {"atoms": 51, "thickness_A": 21.0, "surface_cell": {"a": 6.62, "b": 10.21, "gamma": 95.1}}}, "values": {"surface_energy_J_per_m2": 0.19, "ionisation_energy_eV": 7.56, "electron_affinity_eV": 4.51, "ionisation_energy_hse06_eV": 8.06, "electron_affinity_hse06_eV": 4.14, "gap_at_face_eV": 3.05, "tensile_surface_stress_averaged_over_directions_N_per_m": 0.1, "outer_atoms_move_out_from_slab_middle_A": {"Cl": 0.0}}, "ground_state": {"method": "r²SCAN+rVV10", "program": "dft", "energy_above_hull_meV_per_atom": 0, "magnetic_order": "none"}, "run_times": {"this_property": ["The learned potential PET-OMat, first guess at the structure, which DFT may not use (17 atoms): 12 s on 4 vCPUs (AMD EPYC).", "The learned potential PET-OMat, screening and relaxations of candidate slabs, 3 runs (at most 128 atoms): from 2.6 min (1 face) to 12 min (17 faces) on 16 vCPUs (AMD EPYC), summing to 18 min.", "r²SCAN+rVV10 relaxation in a fixed cell (34 atoms, 6 k-points, cell with vacuum, 8 steps): 55 s on 4 vCPUs (AMD EPYC 9R45).", "r²SCAN+rVV10 relaxation in a fixed cell, 7 runs (cell with vacuum): from 35 s (51 atoms, 6 k-points, 5 steps) to 95 s (102 atoms, 2 k-points, 5 steps) on 16 vCPUs (AMD EPYC), summing to 6.2 min.", "r²SCAN+rVV10 single point, 15 runs: from 11 s (34 atoms, 4 k-points, cell with vacuum) to 1.8 min (102 atoms, 6 k-points, cell with vacuum) on 16 vCPUs (AMD EPYC), summing to 7.9 min.", "r²SCAN+rVV10 single point, 2 runs (17 atoms): 14 s (32 k-points) and 19 s (36 k-points) on 4 vCPUs (AMD EPYC).", "r²SCAN+rVV10 single point with band energies, 4 runs (cell with vacuum): from 46 s (51 atoms, 8 k-points, bands at 17 k-points) to 4.1 min (102 atoms, 6 k-points, bands at 14 k-points) on 16 vCPUs (AMD EPYC), summing to 7.5 min.", "r²SCAN+rVV10 single point with band energies, 2 runs (17 atoms, bands at 1 k-point): 13 s (12 k-points) and 13 s (18 k-points) on 4 vCPUs (AMD EPYC).", "HSE06 single point with band energies (17 atoms, 12 k-points, bands at 2 k-points): 33 s on 16 vCPUs (AMD EPYC).", "HSE06 single point, 4 runs (cell with vacuum): from 50 s (34 atoms, 4 k-points) to 2.7 min (68 atoms, 2 k-points) on 16 vCPUs (AMD EPYC), summing to 5.5 min.", "Together these used 12 vCPU-hours.", "These runs were for 4 cuts of its faces together."]}}